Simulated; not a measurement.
{"formula": "Cr2MnSnN", "space_group": "P4/mmm", "property": "Mössbauer parameters", "of": {"nucleus": "119Sn"}, "method": {"name": "r²SCAN", "program": "dft", "known_error": "In our tests its isomer shifts missed 27 measured ones by 0.12 mm/s on average, and its splittings were typically a quarter off, and too large for tin(II)."}, "notes": ["The parameters are for atoms at rest. Velocities are for the γ ray of 23.87 keV. The splitting has the sign of eQVzz, for the excited level's tabulated quadrupole moment Q of −132 mb (Stone, IAEA, INDC(NDS)-0833, 2021).", "The hyperfine field rests on the calculated magnetic order, leaves out its orbital and dipolar parts, and isn't given as a value. At Sb in Pd₂MnSb it was 15% too large (Phys. Rev. C 13, OSTI 7362589).", "The isomer shift is against CaSnO₃ or SnO₂, from the density at the nucleus by a straight line that is fitted to the measured shifts of 27 sites. How well it ranks similar crystals hasn't been tested.", "Spin–orbit coupling is left out, which can move the gradients at and beside Sn. In our tests it moved some heavy elements' by next to nothing, and Bi's in Bi₂Se₃ by over half.", "The gradients are those of the magnetic state, whose order, uneven filling of the orbitals or slight distortion can give a site a gradient or an asymmetry that the structure's symmetry forbids.", "The remaining notes are on the crystal's structure and ground state.", "r²SCAN can give a metal moments that are too large, or that the real one lacks, and can choose the wrong order.", "r²SCAN's large moments on Cr made several metals' volumes over 5% too large in our tests.", "r²SCAN puts the magnetic metals Cr, Fe and Co too low in energy beside many of their compounds, so this crystal's energy above the hull may be too high."], "caution": "The crystal's structure or ground state is in some doubt; see the notes after the results.", "structure": {"cell": {"a": 4.135, "c": 4.065}, "sites": [["Cr", "2e", 0, 0.5, 0.5], ["Mn", "1a", 0, 0, 0], ["Sn", "1c", 0.5, 0.5, 0], ["N", "1b", 0, 0, 0.5]], "relaxed_in": "r²SCAN", "starting_structure": "a calculated one from the Alexandria database"}, "values": {"sites": {"Sn": {"isomer_shift_mm_per_s": 1.74, "quadrupole_splitting_mm_per_s": 0.14, "Vzz_1e21_V_per_m2": -1.65, "asymmetry": 0.08, "Vzz_axis": "along c", "contact_hyperfine_field_T": null}}}, "ground_state": {"method": "r²SCAN", "program": "dft", "energy_above_hull_meV_per_atom": 84, "magnetic_order": "antiferromagnetic"}, "notes_on_the_results": {"notes": ["At Sn the calculation gives a contact hyperfine field of size 12.4 T.", "By Löwdin's projections, Sn's valence shell holds 1.46 s and 3.31 p electrons, of which the p orbital along the axis of Vzz holds 1.09 electrons, and the two across it 1.11 each on average. These counts move charge from anions to cations, so they compare only between sites with like neighbours, and to about 0.03 electron. In our tests an imbalance of under 0.2 electron followed the gradient poorly. In a few test crystals an s electron was worth about +3.6 mm/s of shift, and a p electron −0.4.", "The remaining notes are on the crystal's structure and ground state.", "In its magnetic order, a distortion strains the crystal by up to 0.5% and shifts atoms by up to 0.10 Å, which is averaged out in the structure that is given."]}, "run_times": {"this_property": ["r²SCAN single point with electric field gradients, 2 runs (10 atoms, spin-polarised): 57 s (1,280 k-points) and 95 s (2,744 k-points) on 16 vCPUs (AMD EPYC).", "r²SCAN single point (10 atoms, 648 k-points, spin-polarised): 49 s on 16 vCPUs (AMD EPYC).", "Together these used 54 vCPU-minutes."]}}